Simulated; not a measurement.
{"formula": "NiCrO(PO4)", "space_group": "C2/c", "property": "phonon spectrum", "method": {"name": "harmonic phonons by finite displacements in r²SCAN+U", "program": "The DFT code for the forces and phonopy 4.13 for the interpolation, with our own scripts for the force constants and sums", "known_error": "In our tests of r²SCAN on magnetic insulators, mostly with a U, the highest optical frequency at Γ, without any longitudinal shift, was typically 1% from the measured one and at worst 35% (17 crystals), and the entropy, which lacks the spins' part, up to 22% too low (4)."}, "notes": ["The force constants are from frozen waves at 6 distinct wavevectors, on a superlattice that is at least 10 Å across.", "The LO–TO splitting is from Born charges and ε∞ found by perturbation theory with PBEsol+U, on the crystal as relaxed in PBEsol+U, with a U of 2.8 eV on Cr and 6.2 eV on Ni, so the longitudinal modes and the highest frequency are less sure than the rest.", "The optical frequencies at Γ are without the shift of the longitudinal modes.", "The sums over the modes are given whether or not the crystal survives to each temperature, and leave out anharmonicity, thermal expansion and the spins' part.", "The forces are those of its calculated ferrimagnetic order at 0 K.", "An instability between the calculated wavevectors could be missed, as could a weak one to a uniform strain.", "The Debye temperature is that of a Debye spectrum with the same mean frequency, and can lie far from the usual one, which rests on the sound waves.", "The dispersion's lines are in the reciprocal axes of the conventional cell, and run from Γ up to the wave that doubles the primitive cell. A point with * is interpolated, which is least sure for the lowest branches, and can make a real mode imaginary. At ζ = 0 the longitudinal modes have their shift for that direction.", "Wavevectors q are in the reciprocal axes of the conventional cell.", "The remaining notes are on the crystal's structure and ground state.", "In our tests on oxides, the gap in r²SCAN with a U missed measured ones by 0.5 eV on average, and was about as often too wide as too narrow.", "r²SCAN+U can choose the wrong magnetic order, or give one to a crystal that really has none."], "caution": "The crystal's structure or ground state is in some doubt; see the notes after the results.", "structure": {"cell": {"a": 7.515, "b": 7.532, "c": 7.095, "beta": 121.72}, "sites": [["Ni", "4a", 0, 0, 0], ["Cr", "4c", 0.25, 0.25, 0], ["P", "4e", 0, 0.3778, 0.25], ["O", "4e", 0, 0.8623, 0.25], ["O", "8f", 0.0672, 0.2552, 0.1259], ["O", "8f", 0.1874, 0.4977, 0.4005]], "relaxed_in": "r²SCAN+U (U = 2.4 eV on Ni and 1 eV on Cr)", "starting_structure": "a calculated one from the Materials Project"}, "values": {"has_imaginary_modes": false, "highest_frequency_cm-1": 1177, "optical_frequencies_at_gamma_cm-1": [125, 132, 140, 142, 177, 185, 189, 206, 211, 274, 278, 282, 299, 304, 327, 339, 347, 353, 365, 378, 393, 402, 420, 421, 427, 464, 500, 515, 534, 548, 548, 567, 623, 629, 630, 630, 634, 1007, 1026, 1035, 1037, 1042, 1050, 1055, 1089], "highest_longitudinal_frequency_at_gamma_cm-1": 1151, "frequencies_at_zone_boundary_cm-1": {"q = (1/2, 1/2, 0)": [100, 117, 118, 142, 162, 169, 179, 192, 210, 224, 226, 228, 246, 255, 267, 274, 286, 329, 333, 343, 351, 355, 366, 369, 386, 409, 450, 466, 475, 478, 518, 536, 550, 559, 612, 614, 621, 631, 642, 654, 1016, 1020, 1025, 1037, 1047, 1054, 1058, 1171], "q = (0, 0, 1/2)": [101, 101, 122, 122, 136, 136, 171, 171, 194, 194, 195, 195, 236, 236, 289, 289, 316, 316, 349, 349, 371, 371, 385, 385, 398, 398, 454, 454, 468, 468, 533, 533, 541, 541, 612, 612, 643, 643, 646, 646, 1031, 1031, 1040, 1040, 1051, 1051, 1093, 1093], "q = (1/2, 1/2, 1/2)": [106, 114, 122, 136, 155, 161, 188, 190, 192, 209, 226, 233, 245, 268, 276, 284, 296, 318, 324, 343, 349, 354, 376, 379, 380, 421, 432, 453, 462, 509, 521, 542, 551, 553, 583, 604, 625, 637, 641, 654, 1009, 1023, 1032, 1040, 1047, 1053, 1054, 1177], "q = (1, 0, 0)": [130, 154, 156, 176, 188, 194, 206, 218, 218, 222, 231, 233, 243, 245, 257, 281, 297, 304, 325, 327, 340, 347, 348, 386, 386, 410, 445, 450, 472, 482, 516, 547, 554, 565, 572, 623, 623, 627, 634, 647, 990, 1008, 1021, 1026, 1074, 1087, 1107, 1122], "q = (1, 0, 1/2)": [140, 140, 157, 157, 199, 199, 212, 212, 224, 224, 241, 241, 241, 241, 271, 271, 305, 305, 326, 326, 341, 341, 345, 345, 407, 407, 457, 457, 472, 472, 533, 533, 561, 561, 605, 605, 621, 621, 643, 643, 998, 998, 1025, 1025, 1079, 1079, 1115, 1115]}, "dispersion_cm-1": {"(ζ, 0, 0)": {"ζ = 0": [0, 0, 0, 125, 132, 140, 142, 178, 185, 189, 206, 211, 274, 278, 292, 299, 305, 327, 347, 350, 353, 365, 378, 393, 403, 420, 421, 427, 490, 500, 515, 534, 548, 548, 609, 623, 629, 630, 634, 657, 1011, 1026, 1035, 1042, 1050, 1055, 1089, 1127], "ζ = 1/2*": [103, 127, 149, 151, 165, 174, 188, 191, 196, 199, 205, 217, 253, 259, 265, 268, 311, 315, 331, 338, 359, 363, 368, 371, 392, 404, 458, 463, 473, 474, 522, 538, 539, 553, 606, 617, 624, 636, 637, 655, 1013, 1016, 1027, 1028, 1054, 1058, 1108, 1126], "ζ = 1": [130, 154, 156, 176, 188, 194, 206, 218, 218, 222, 231, 233, 243, 245, 257, 281, 297, 304, 325, 327, 340, 347, 348, 386, 386, 410, 445, 450, 472, 482, 516, 547, 554, 565, 572, 623, 623, 627, 634, 647, 990, 1008, 1021, 1026, 1074, 1087, 1107, 1122]}, "(0, ζ, 0)": {"ζ = 0": [0, 0, 0, 125, 132, 140, 142, 177, 186, 189, 206, 213, 274, 278, 282, 301, 305, 327, 339, 347, 353, 377, 380, 402, 402, 421, 425, 427, 464, 515, 528, 534, 548, 565, 567, 623, 629, 630, 630, 647, 1007, 1029, 1035, 1037, 1050, 1055, 1089, 1151], "ζ = 1/2*": [99, 106, 133, 151, 160, 172, 180, 183, 190, 197, 208, 222, 249, 269, 271, 284, 322, 325, 329, 343, 343, 355, 377, 382, 403, 405, 438, 443, 464, 507, 521, 540, 552, 558, 565, 620, 622, 629, 641, 648, 1010, 1015, 1026, 1028, 1055, 1064, 1099, 1146], "ζ = 1": [130, 154, 156, 176, 188, 194, 206, 218, 218, 222, 231, 233, 243, 245, 257, 281, 297, 304, 325, 327, 340, 347, 348, 386, 386, 410, 445, 450, 472, 482, 516, 547, 554, 565, 572, 623, 623, 627, 634, 647, 990, 1008, 1021, 1026, 1074, 1087, 1107, 1122]}, "(0, 0, ζ)": {"ζ = 0": [0, 0, 0, 125, 132, 140, 142, 178, 185, 191, 206, 211, 274, 278, 299, 305, 307, 327, 339, 347, 353, 365, 381, 393, 406, 420, 421, 427, 464, 500, 515, 535, 548, 548, 623, 629, 629, 630, 634, 659, 1026, 1035, 1036, 1042, 1050, 1055, 1089, 1089], "ζ = 1/4*": [64, 64, 99, 124, 131, 140, 141, 182, 182, 191, 205, 206, 257, 260, 291, 299, 313, 317, 348, 348, 359, 374, 380, 386, 403, 403, 440, 441, 463, 491, 520, 536, 544, 548, 617, 617, 632, 639, 642, 656, 1028, 1033, 1038, 1042, 1050, 1053, 1091, 1092], "ζ = 1/2": [101, 101, 122, 122, 136, 136, 171, 171, 194, 194, 195, 195, 236, 236, 289, 289, 316, 316, 349, 349, 371, 371, 385, 385, 398, 398, 454, 454, 468, 468, 533, 533, 541, 541, 612, 612, 643, 643, 646, 646, 1031, 1031, 1040, 1040, 1051, 1051, 1093, 1093]}}, "density_of_states": {"bin_width_cm-1": 100, "percent_of_modes": [1, 18, 15, 18, 10, 10, 11, 0, 0, 0, 14, 3]}, "mean_frequency_cm-1": 476, "mean_frequency_by_element_cm-1": {"Ni": 226, "Cr": 321, "P": 656, "O": 522}, "debye_temperature_of_the_mean_frequency_K": 914, "widest_gap_cm-1": 322, "branch_groups": [{"branches": 40, "range_cm-1": [0, 668], "kinetic_energy_percent": {"O": 61, "Cr": 15, "Ni": 15}}, {"branches": 8, "range_cm-1": [990, 1177], "kinetic_energy_percent": {"O": 72, "P": 28}}], "zero_point_energy_meV_per_atom": 88.6, "vibrational_free_energy_meV_per_atom": {"50 K": 89, "100 K": 88, "200 K": 82, "298 K": 70, "600 K": 1, "1000 K": -143}, "vibrational_entropy_J_per_K_mol_atoms": {"50 K": 0.5, "100 K": 2.7, "200 K": 8.9, "298 K": 14.8, "600 K": 28.4, "1000 K": 40.1}, "isochoric_heat_capacity_J_per_K_mol_atoms": {"50 K": 1.4, "100 K": 5.6, "200 K": 12.5, "298 K": 16.6, "600 K": 21.8, "1000 K": 23.7}, "isochoric_specific_heat_at_298_K_J_per_g_K": 0.599, "mean_on_site_force_constant_N_per_m": {"Ni": 210, "Cr": 373, "P": 1004, "O": 340}, "rms_displacement_along_one_axis_at_298_K_Å": {"Ni": 0.065, "Cr": 0.055, "P": 0.054, "O": 0.078}, "rms_displacement_along_one_axis_at_0_K_Å": {"Ni": 0.039, "Cr": 0.035, "P": 0.036, "O": 0.054}, "rms_displacement_by_axis_at_298_K_Å": {"Ni": {"a": 0.062, "b": 0.062, "c": 0.069}, "Cr": {"a": 0.053, "b": 0.054, "c": 0.057}, "P": {"a": 0.052, "b": 0.052, "c": 0.055}, "O": {"a": 0.073, "b": 0.072, "c": 0.085}}}, "ground_state": {"method": "r²SCAN+U", "program": "dft", "energy_above_hull_meV_per_atom": 0, "magnetic_order": "ferrimagnetic"}, "notes_on_the_results": {"notes": ["The zone's boundary is listed only where a wave doubles the cell. The softest mode there has 59% of its kinetic energy on O and 31% on Ni. O moves furthest.", "The remaining notes are on the crystal's structure and ground state.", "In rougher runs, whose k-points may differ, another magnetic order lies only 1.0 meV per Ni or Cr atom above the one that is given, and has a gap in r²SCAN+U that is about 0.5 eV wider."]}, "run_times": {"this_property": ["r²SCAN+U single point, 125 runs (spin-polarised): from 20 s (16 atoms, 128 k-points) to 1.7 min (32 atoms, 64 k-points) on 16 vCPUs (AMD EPYC), summing to 2.2 h.", "PBEsol+U single point (16 atoms, 60 k-points, spin-polarised): 14 s on 4 vCPUs (AMD EPYC).", "PBEsol+U single point (16 atoms, 243 k-points, spin-polarised): 12 s on 16 vCPUs (AMD EPYC).", "PBEsol+U relaxation (16 atoms, 60 k-points, spin-polarised, 5 steps): 12 s on 16 vCPUs (AMD EPYC).", "PBEsol+U single point with band energies, 2 runs (16 atoms, 243 k-points, spin-polarised): 9 s (bands at 5 k-points) and 15 s (bands at 127 k-points) on 16 vCPUs (AMD EPYC).", "PBEsol+U DFPT permittivity and Born charges with their ground state (16 atoms, 100 k-points, further k-points of its own for the field's response, spin-polarised): 35 s on 16 vCPUs (AMD EPYC).", "phonopy, phonon spectrum and thermal properties from given force constants (16 atoms): 5 s on 4 vCPUs (AMD EPYC).", "phonopy, phonon density of states from given force constants (16 atoms): 3 s on 4 vCPUs (AMD EPYC).", "phonopy, phonon dispersion from given force constants (16 atoms): 2 s on 4 vCPUs (AMD EPYC).", "Together these used 35 vCPU-hours."]}}